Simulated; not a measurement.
{"material": "amorphous Si₃N₄ on monolayer MoS₂", "family": "amorphous insulators on monolayer channels", "design": {"channel": "MoS2", "host": "Si", "guest": null, "share": 0.3, "nitrogen": 1}, "what": "one periodic stack of amorphous Si₃N₄ and monolayer MoS₂, with two interfaces", "formula": "Mo12H8N88S24Si64", "method": "A stack is periodic, with one perfect trigonal prismatic sheet of 12 formula units between the two faces of a film of the insulator. The film was melted and quenched alone by the learned potential PET-MAD, with every mass set to 25 u, and four hydrogens on each face, which extra anions balance (two H₂O in an oxide). Restraints kept it within 21 Å, the anions apart, and each hydrogen on an anion near its face. That potential, with D3's dispersion, laid the sheet on the film and set the stack's height. Then r²SCAN+rVV10 relaxed its atoms for up to about eight steps at Γ, and r²SCAN at one other k-point lined up the sheet and the film's middle by the potentials at their atoms. The insulator's edges are medians over 4 cells of the glass alone, which PET-MAD quenched and r²SCAN relaxed. They are from PBE0 with 1/ε∞ of exact exchange, in one snapshot of PET-MAD's zero-point and 300 K vibrations. The sheet is cut from the 2H crystal, as r²SCAN+rVV10 relaxes that. Its edges are the free sheet's in HSE06, each moved as spin–orbit coupling moves r²SCAN's. The code is our DFT code, but for the crystal, the spin–orbit shifts and the glass's ε∞, which are VASP's.", "check_against_measurements": {"summary": "This method failed its check, against 20 barriers for holes by photoemission on MoS₂ and WS₂ of one or more layers. A change of insulator was 1.31 eV off (root mean square), where 0.5 was allowed and predicting no change gives 1.28. The values were 1.0 eV off, and the worst, one each of TiO₂ and ZnO, 2.5 eV. Three changes of channel on silica were 0.95 eV off, against 0.57. Six conduction edges by internal photoemission were from 0.4 eV too low to 1.4 eV too high. These figures are from before hydrogen was tethered to the anions in the melt. The channel's gap, which the barrier for electrons subtracts, is unchecked, as are the density, the permittivity and the bonds.", "properties": {}}, "caveats": ["The barriers rest on the dipoles of the film's faces, which the potential and the assumed amount of hydrogen set, and the standard errors leave that out. The potential feels no long-range field, and nothing keeps a film unpolarised. So a stack's barriers are for the film's middle, between faces whose own can differ by 2 eV. An insulator that is grown on a sheet may meet it quite differently, and its screening of the sheet's gap isn't included.", "A stack has a gap if r²SCAN gives it over 0.3 eV at its one k-point. The others are averaged in, and the mean is unsound if they are the majority.", "By our own rule, a cell is partly crystallised if its cations' strongest Bragg peak is over half a perfect crystal's. Glassy ones have 0.15 to 0.4 of it, and some lie between.", "The hybrid's gaps of these glasses can miss those of real films by about 2 eV either way. Silica's is 9.9 eV against a measured 8.9 (Afanas'ev and Stesmans, 2000).", "The quick quench leaves defects in some films, such as molecules of water, or silicon with under four anions."], "this_stack": {"electron_barrier_ev": 2.039, "hole_barrier_ev": 0.527, "r2scan_gap_at_one_k_point_ev": 0.639}, "mean_of_all_stacks": {"electron_barrier_ev": 1.684, "hole_barrier_ev": 0.883, "percent_with_a_gap": 62.5}, "partly_crystallised": false, "strongest_bragg_peak_of_the_cations": 0.179, "closest_pair_across_without_hydrogen": {"atoms": "S–Si", "angstrom": 2.54}, "hydrogens_on_no_anion": 0, "oxygens_with_two_or_more_hydrogens": 0, "silicons_with_under_four_anions": 7, "quench_ps": 14.4, "structure_from_learned_potential": {"lattice_angstrom": [[11.0, 0.0, 0.0], [-5.5, 9.526, 0.0], [0.0, 0.0, 25.17]], "sites_fractional": [["Mo", 0.1364, 0.6137, 0.0529], ["S", 0.8025, 0.2811, 0.9896], ["S", 0.8011, 0.2796, 0.1143], ["Mo", 0.3021, 0.9474, 0.0508], ["S", 0.9683, 0.6107, 0.9936], ["S", 0.9681, 0.6129, 0.1147], ["Mo", 0.1356, 0.1142, 0.051], ["S", 0.8045, 0.7824, 0.9903], ["S", 0.8015, 0.7813, 0.1143], ["Mo", 0.3015, 0.4479, 0.0507], ["S", 0.9694, 0.1144, 0.9901], ["S", 0.9705, 0.1153, 0.1138], ["Mo", 0.4685, 0.7824, 0.051], ["S", 0.1346, 0.4476, 0.9901], ["S", 0.1362, 0.447, 0.1139], ["Mo", 0.4657, 0.2792, 0.0497], ["S", 0.135, 0.9464, 0.9896], ["S", 0.138, 0.9498, 0.1134], ["Mo", 0.6352, 0.6168, 0.0511], ["S", 0.3004, 0.2806, 0.9882], ["S", 0.301, 0.2816, 0.1119], ["Mo", 0.8037, 0.9482, 0.0521], ["S", 0.4691, 0.6159, 0.989], ["S", 0.4676, 0.617, 0.1118], ["Mo", 0.6361, 0.1148, 0.051], ["S", 0.3003, 0.7797, 0.9897], ["S", 0.3033, 0.783, 0.1135], ["Mo", 0.7998, 0.4453, 0.0531], ["S", 0.4687, 0.1133, 0.9883], ["S", 0.4688, 0.1141, 0.1117], ["Mo", 0.9693, 0.781, 0.053], ["S", 0.6369, 0.4495, 0.9895], ["S", 0.6257, 0.4454, 0.1115], ["Mo", 0.9685, 0.2807, 0.052], ["S", 0.6377, 0.9481, 0.9899], ["S", 0.6357, 0.9492, 0.1133], ["N", 0.5999, 0.0372, 0.8627], ["Si", 0.5647, 0.1466, 0.5164], ["N", 0.025, 0.9218, 0.5276], ["N", 0.7881, 0.5343, 0.5235], ["N", 0.3501, 0.8298, 0.5829], ["N", 0.9537, 0.0494, 0.7694], ["N", 0.0516, 0.7153, 0.4764], ["N", 0.4504, 0.2509, 0.2162], ["N", 0.8454, 0.6271, 0.3161], ["N", 0.0487, 0.5433, 0.5684], ["Si", 0.8836, 0.8859, 0.74], ["N", 0.7313, 0.3398, 0.7202], ["Si", 0.3767, 0.1701, 0.7944], ["N", 0.4536, 0.3548, 0.7751], ["N", 0.4109, 0.8468, 0.3353], ["N", 0.0928, 0.4995, 0.8548], ["Si", 0.9507, 0.6896, 0.7592], ["N", 0.4895, 0.5217, 0.2324], ["Si", 0.6989, 0.0276, 0.5945], ["Si", 0.7955, 0.5193, 0.3717], ["N", 0.74, 0.9834, 0.4478], ["Si", 0.6608, 0.8697, 0.5027], ["Si", 0.1089, 0.9134, 0.2507], ["Si", 0.034, 0.8609, 0.4656], ["Si", 0.7632, 0.8444, 0.4171], ["N", 0.1824, 0.9783, 0.4309], ["N", 0.4637, 0.3478, 0.6464], ["N", 0.2902, 0.0555, 0.598], ["N", 0.0124, 0.3029, 0.5757], ["N", 0.1254, 0.8743, 0.3278], ["Si", 0.3606, 0.453, 0.2829], ["Si", 0.9566, 0.5758, 0.5181], ["Si", 0.1232, 0.6154, 0.6294], ["Si", 0.084, 0.4333, 0.5282], ["Si", 0.6251, 0.9035, 0.7049], ["N", 0.3718, 0.5855, 0.3251], ["Si", 0.1084, 0.2532, 0.6188], ["Si", 0.346, 0.6407, 0.7146], ["Si", 0.6975, 0.1005, 0.4268], ["N", 0.2805, 0.9072, 0.6928], ["N", 0.2006, 0.567, 0.754], ["Si", 0.3677, 0.2426, 0.3541], ["N", 0.2437, 0.6351, 0.4151], ["N", 0.2976, 0.9567, 0.246], ["N", 0.0215, 0.9076, 0.6973], ["Si", 0.3545, 0.4397, 0.7881], ["Si", 0.8267, 0.3702, 0.7765], ["N", 0.9501, 0.3216, 0.7662], ["N", 0.9248, 0.1901, 0.2742], ["N", 0.9698, 0.6821, 0.878], ["N", 0.2871, 0.6405, 0.6498], ["Si", 0.2535, 0.6282, 0.8219], ["Si", 0.6104, 0.3221, 0.4208], ["N", 0.6714, 0.9246, 0.275], ["N", 0.6541, 0.0701, 0.3627], ["N", 0.4965, 0.4734, 0.5306], ["N", 0.3637, 0.1077, 0.8582], ["N", 0.4029, 0.5192, 0.7248], ["Si", 0.4488, 0.193, 0.6217], ["Si", 0.9857, 0.8212, 0.8372], ["N", 0.628, 0.1495, 0.263], ["Si", 0.6131, 0.1878, 0.3292], ["Si", 0.7527, 0.0983, 0.2638], ["Si", 0.2874, 0.667, 0.347], ["N", 0.5254, 0.6426, 0.6204], ["N", 0.7937, 0.34, 0.8472], ["N", 0.0502, 0.0819, 0.6003], ["N", 0.0047, 0.7487, 0.2296], ["Si", 0.266, 0.8997, 0.6243], ["Si", 0.5842, 0.8901, 0.336], ["N", 0.4587, 0.8126, 0.7303], ["N", 0.0996, 0.7622, 0.619], ["N", 0.706, 0.7487, 0.4764], ["N", 0.399, 0.0241, 0.4945], ["Si", 0.6993, 0.4171, 0.5676], ["Si", 0.4248, 0.8954, 0.524], ["Si", 0.4953, 0.4341, 0.7103], ["N", 0.8399, 0.7715, 0.6156], ["N", 0.7015, 0.3398, 0.3624], ["N", 0.2082, 0.3343, 0.2615], ["N", 0.4541, 0.4174, 0.334], ["N", 0.8526, 0.7597, 0.7871], ["N", 0.3735, 0.57, 0.8314], ["N", 0.2614, 0.1899, 0.5078], ["Si", 0.9729, 0.7732, 0.653], ["N", 0.9345, 0.8807, 0.4087], ["N", 0.6029, 0.0259, 0.5394], ["N", 0.4304, 0.2344, 0.4189], ["N", 0.9715, 0.5813, 0.3832], ["Si", 0.4532, 0.9831, 0.718], ["N", 0.1744, 0.3073, 0.7979], ["Si", 0.043, 0.3373, 0.8236], ["Si", 0.1736, 0.9431, 0.7333], ["N", 0.6638, 0.2185, 0.459], ["Si", 0.7734, 0.4867, 0.6823], ["N", 0.2307, 0.1141, 0.7509], ["Si", 0.9474, 0.5263, 0.8535], ["N", 0.1801, 0.1501, 0.3465], ["N", 0.1058, 0.827, 0.7863], ["N", 0.7888, 0.4258, 0.6216], ["Si", 0.4391, 0.7507, 0.6171], ["Si", 0.4469, 0.1196, 0.2535], ["N", 0.443, 0.1524, 0.3211], ["Si", 0.6019, 0.5675, 0.4734], ["N", 0.0204, 0.4611, 0.6652], ["Si", 0.682, 0.1852, 0.6843], ["N", 0.1682, 0.6778, 0.3061], ["Si", 0.312, 0.3632, 0.5223], ["N", 0.4397, 0.0591, 0.7739], ["N", 0.6631, 0.5551, 0.689], ["Si", 0.4219, 0.9967, 0.838], ["N", 0.5854, 0.9015, 0.6372], ["N", 0.9922, 0.4591, 0.4779], ["Si", 0.9554, 0.054, 0.8373], ["N", 0.7338, 0.836, 0.7035], ["N", 0.558, 0.2562, 0.5617], ["Si", 0.353, 0.6118, 0.4613], ["N", 0.629, 0.7729, 0.3677], ["N", 0.6576, 0.0594, 0.7276], ["Si", 0.4903, 0.5764, 0.3672], ["N", 0.273, 0.358, 0.5894], ["Si", 0.8501, 0.6259, 0.2484], ["Si", 0.9121, 0.3562, 0.6148], ["N", 0.467, 0.7762, 0.4955], ["Si", 0.9084, 0.9225, 0.5752], ["Si", 0.0764, 0.41, 0.7189], ["N", 0.2422, 0.4676, 0.5006], ["N", 0.4574, 0.5513, 0.4339], ["Si", 0.3191, 0.107, 0.4627], ["N", 0.7703, 0.9436, 0.5577], ["N", 0.1108, 0.2776, 0.6897], ["Si", 0.1005, 0.9829, 0.3739], ["Si", 0.4476, 0.4651, 0.6018], ["Si", 0.1, 0.1736, 0.2803], ["Si", 0.1671, 0.0685, 0.5584], ["N", 0.7325, 0.4827, 0.2202], ["Si", 0.1185, 0.1808, 0.7454], ["N", 0.9849, 0.9503, 0.8728], ["Si", 0.7608, 0.1787, 0.863], ["Si", 0.2797, 0.8623, 0.3034], ["N", 0.9082, 0.5413, 0.7901], ["Si", 0.0753, 0.5975, 0.4349], ["Si", 0.025, 0.6878, 0.3284], ["N", 0.513, 0.1208, 0.6643], ["N", 0.918, 0.1801, 0.8599], ["N", 0.6778, 0.5019, 0.4249], ["N", 0.7834, 0.1838, 0.6306], ["N", 0.058, 0.0285, 0.2471], ["Si", 0.5667, 0.4269, 0.2154], ["N", 0.3188, 0.8021, 0.8457], ["Si", 0.6877, 0.705, 0.6553], ["N", 0.9229, 0.6372, 0.6956], ["H", 0.352, 0.2297, 0.2058], ["H", 0.9703, 0.2953, 0.2675], ["H", 0.7308, 0.8778, 0.2716], ["H", 0.4876, 0.5888, 0.2052], ["H", 0.4374, 0.6012, 0.8634], ["H", 0.597, 0.9475, 0.8747], ["H", 0.2342, 0.7932, 0.8661], ["H", 0.9838, 0.7079, 0.9169]]}, "structure_after_r2scan": {"lattice_angstrom": [[11.0, 0.0, 0.0], [-5.5, 9.526, 0.0], [0.0, 0.0, 25.17]], "sites_fractional": [["Mo", 0.0779, 0.5579, 0.049], ["S", 0.7463, 0.2263, 0.9858], ["S", 0.7431, 0.2238, 0.1108], ["Mo", 0.2446, 0.8922, 0.0485], ["S", 0.9091, 0.5543, 0.9882], ["S", 0.9121, 0.5586, 0.1109], ["Mo", 0.0774, 0.0592, 0.0483], ["S", 0.7463, 0.7271, 0.9858], ["S", 0.7441, 0.7264, 0.1105], ["Mo", 0.244, 0.3914, 0.0477], ["S", 0.9108, 0.0592, 0.9866], ["S", 0.9107, 0.0585, 0.111], ["Mo", 0.4098, 0.7259, 0.0475], ["S", 0.0768, 0.3911, 0.9865], ["S", 0.0789, 0.3914, 0.111], ["Mo", 0.4089, 0.2245, 0.0477], ["S", 0.0786, 0.8933, 0.9871], ["S", 0.0785, 0.8935, 0.1105], ["Mo", 0.5774, 0.5616, 0.0474], ["S", 0.2433, 0.2243, 0.9851], ["S", 0.2432, 0.2252, 0.1102], ["Mo", 0.7446, 0.8925, 0.0483], ["S", 0.4099, 0.5592, 0.9852], ["S", 0.4094, 0.5604, 0.1089], ["Mo", 0.5772, 0.0588, 0.0475], ["S", 0.242, 0.7244, 0.986], ["S", 0.2449, 0.726, 0.1107], ["Mo", 0.7434, 0.3917, 0.0494], ["S", 0.4101, 0.0584, 0.9854], ["S", 0.4113, 0.0589, 0.1098], ["Mo", 0.9113, 0.7252, 0.0489], ["S", 0.5773, 0.3924, 0.9863], ["S", 0.5733, 0.3956, 0.1094], ["Mo", 0.9112, 0.2252, 0.0489], ["S", 0.5777, 0.8916, 0.9858], ["S", 0.5767, 0.8924, 0.1099], ["N", 0.6169, 0.0534, 0.8649], ["Si", 0.5777, 0.1597, 0.5172], ["N", 0.0374, 0.935, 0.5276], ["N", 0.8062, 0.5507, 0.5261], ["N", 0.3652, 0.845, 0.585], ["N", 0.9689, 0.0644, 0.7723], ["N", 0.0644, 0.7289, 0.4752], ["N", 0.4547, 0.2548, 0.2155], ["N", 0.852, 0.6266, 0.3128], ["N", 0.081, 0.5721, 0.5667], ["Si", 0.8974, 0.9007, 0.7426], ["N", 0.7478, 0.3541, 0.7219], ["Si", 0.3921, 0.1853, 0.7966], ["N", 0.4694, 0.3689, 0.7761], ["N", 0.4194, 0.8558, 0.3349], ["N", 0.1097, 0.5158, 0.8568], ["Si", 0.9638, 0.703, 0.7614], ["N", 0.4953, 0.5257, 0.2294], ["Si", 0.7115, 0.0382, 0.5959], ["Si", 0.8038, 0.5278, 0.3713], ["N", 0.7502, 0.9939, 0.4477], ["Si", 0.6713, 0.8811, 0.5032], ["Si", 0.1185, 0.9203, 0.2504], ["Si", 0.0451, 0.873, 0.4655], ["Si", 0.7735, 0.8561, 0.4171], ["N", 0.1933, 0.99, 0.4304], ["N", 0.4779, 0.3626, 0.6465], ["N", 0.304, 0.0697, 0.5989], ["N", 0.0247, 0.3196, 0.5774], ["N", 0.1323, 0.8815, 0.3263], ["Si", 0.3719, 0.4629, 0.2821], ["Si", 0.9757, 0.5936, 0.5197], ["Si", 0.1386, 0.6299, 0.6302], ["Si", 0.0969, 0.4485, 0.529], ["Si", 0.6381, 0.9161, 0.7068], ["N", 0.3833, 0.597, 0.3234], ["Si", 0.1221, 0.2672, 0.6198], ["Si", 0.3598, 0.6537, 0.7167], ["Si", 0.7073, 0.1112, 0.4272], ["N", 0.295, 0.9226, 0.6942], ["N", 0.2145, 0.5814, 0.756], ["Si", 0.378, 0.2526, 0.354], ["N", 0.2527, 0.644, 0.4142], ["N", 0.3068, 0.9632, 0.2457], ["N", 0.0355, 0.9221, 0.7], ["Si", 0.3708, 0.4538, 0.7897], ["Si", 0.8417, 0.3844, 0.7787], ["N", 0.9655, 0.3365, 0.7684], ["N", 0.9362, 0.1971, 0.2731], ["N", 0.985, 0.6967, 0.8806], ["N", 0.3018, 0.6545, 0.6519], ["Si", 0.27, 0.6435, 0.8241], ["Si", 0.6203, 0.3318, 0.4215], ["N", 0.6809, 0.9349, 0.275], ["N", 0.6612, 0.079, 0.3631], ["N", 0.5064, 0.4868, 0.5301], ["N", 0.385, 0.1273, 0.8612], ["N", 0.4173, 0.5328, 0.7263], ["Si", 0.463, 0.2072, 0.6225], ["Si", 0.0019, 0.8365, 0.8393], ["N", 0.6373, 0.1587, 0.2629], ["Si", 0.6219, 0.197, 0.3292], ["Si", 0.7631, 0.1086, 0.2631], ["Si", 0.297, 0.6758, 0.3464], ["N", 0.5392, 0.6558, 0.6212], ["N", 0.812, 0.3564, 0.8504], ["N", 0.0629, 0.0957, 0.6003], ["N", 0.0129, 0.7565, 0.2285], ["Si", 0.2795, 0.9137, 0.6258], ["Si", 0.5935, 0.9006, 0.3362], ["N", 0.4722, 0.825, 0.7323], ["N", 0.1127, 0.7768, 0.6208], ["N", 0.7155, 0.7598, 0.476], ["N", 0.4118, 0.0364, 0.4949], ["Si", 0.7177, 0.4305, 0.5692], ["Si", 0.4372, 0.9077, 0.5256], ["Si", 0.5097, 0.4483, 0.7111], ["N", 0.8547, 0.7873, 0.6174], ["N", 0.7105, 0.3487, 0.3628], ["N", 0.2198, 0.3423, 0.2611], ["N", 0.4624, 0.4276, 0.3346], ["N", 0.8672, 0.7746, 0.7898], ["N", 0.3895, 0.5839, 0.8333], ["N", 0.2734, 0.2012, 0.5078], ["Si", 0.9872, 0.7884, 0.6552], ["N", 0.9446, 0.8912, 0.4081], ["N", 0.6155, 0.0382, 0.5405], ["N", 0.4408, 0.2439, 0.4185], ["N", 0.9798, 0.593, 0.3829], ["Si", 0.4661, 0.9958, 0.7203], ["N", 0.1907, 0.3225, 0.7998], ["Si", 0.0593, 0.353, 0.8257], ["Si", 0.1888, 0.9572, 0.7356], ["N", 0.6754, 0.2303, 0.4595], ["Si", 0.7896, 0.5004, 0.6837], ["N", 0.2455, 0.1285, 0.7535], ["Si", 0.9629, 0.5408, 0.8557], ["N", 0.19, 0.1582, 0.3454], ["N", 0.1204, 0.8411, 0.7885], ["N", 0.8066, 0.4365, 0.623], ["Si", 0.453, 0.7637, 0.6187], ["Si", 0.455, 0.1269, 0.2535], ["N", 0.4526, 0.1633, 0.3206], ["Si", 0.6101, 0.5788, 0.4731], ["N", 0.0358, 0.4756, 0.6663], ["Si", 0.694, 0.1977, 0.6865], ["N", 0.1765, 0.6849, 0.3058], ["Si", 0.3226, 0.3745, 0.5222], ["N", 0.4505, 0.07, 0.7764], ["N", 0.6779, 0.5682, 0.6896], ["Si", 0.4394, 0.013, 0.841], ["N", 0.5995, 0.9136, 0.6388], ["N", 0.0033, 0.4726, 0.4786], ["Si", 0.973, 0.0708, 0.8401], ["N", 0.7474, 0.849, 0.7056], ["N", 0.5732, 0.2711, 0.5624], ["Si", 0.3623, 0.6227, 0.4614], ["N", 0.6396, 0.784, 0.3675], ["N", 0.6676, 0.0712, 0.7296], ["Si", 0.5003, 0.5878, 0.3667], ["N", 0.2859, 0.37, 0.5895], ["Si", 0.8577, 0.6308, 0.2451], ["Si", 0.9221, 0.3617, 0.6192], ["N", 0.4769, 0.7875, 0.4957], ["Si", 0.9215, 0.9353, 0.5757], ["Si", 0.091, 0.4248, 0.7205], ["N", 0.2518, 0.4768, 0.4999], ["N", 0.4673, 0.5638, 0.4333], ["Si", 0.3305, 0.1175, 0.4628], ["N", 0.7827, 0.9555, 0.5579], ["N", 0.1234, 0.2907, 0.691], ["Si", 0.1105, 0.9917, 0.3734], ["Si", 0.4615, 0.4793, 0.6018], ["Si", 0.1126, 0.1815, 0.28], ["Si", 0.1806, 0.0817, 0.559], ["N", 0.7384, 0.4976, 0.2122], ["Si", 0.1333, 0.195, 0.7472], ["N", 0.0038, 0.9668, 0.8753], ["Si", 0.7783, 0.1956, 0.8681], ["Si", 0.2881, 0.8687, 0.3027], ["N", 0.9226, 0.5556, 0.7925], ["Si", 0.0844, 0.6082, 0.4346], ["Si", 0.0322, 0.6942, 0.3269], ["N", 0.5266, 0.1365, 0.666], ["N", 0.9364, 0.1972, 0.863], ["N", 0.6882, 0.5118, 0.4256], ["N", 0.7959, 0.1914, 0.6333], ["N", 0.0722, 0.0388, 0.2452], ["Si", 0.5697, 0.4306, 0.2092], ["N", 0.3365, 0.8177, 0.8489], ["Si", 0.7021, 0.7189, 0.6567], ["N", 0.9378, 0.6514, 0.6977], ["H", 0.3545, 0.2296, 0.2054], ["H", 0.9848, 0.3015, 0.2643], ["H", 0.7408, 0.889, 0.2715], ["H", 0.5383, 0.6263, 0.2165], ["H", 0.474, 0.6369, 0.8571], ["H", 0.6148, 0.9619, 0.8735], ["H", 0.2512, 0.8081, 0.8691], ["H", 0.9978, 0.7218, 0.9195]]}, "definitions": "The barrier for holes is the channel's valence edge less the insulator's, and that for electrons is the insulator's conduction edge less the channel's. By our own rule, the glass's valence edge passes over one filled level for every 20 anions, which in oxides usually puts it 0.2 to 0.7 eV under the highest, and with nitrogen can put it further. Its conduction edge passes over up to as many empty levels that are spread over fewer than ten atoms.", "run_times": ["r²SCAN and HSE06 on the channel in our DFT code, 2 runs (3 to 12 atoms): 8 to 30 s each on 16 vCPUs (AMD EPYC, Intel Xeon).", "melt, quench and vibrations of the glass with PET-MAD, 6 runs (133 atoms): 1,193 to 2,616 s each on 4 vCPUs (AMD EPYC, Intel Xeon).", "r²SCAN relaxation of the glass in our DFT code, 4 runs (133 atoms): 79 to 290 s each on 16 vCPUs (AMD EPYC, Intel Xeon).", "levels of the glass in our DFT code, once with HSE06 and twice with dielectric-dependent PBE0, 4 runs (133 atoms): 159 to 554 s each on 16 vCPUs (AMD EPYC).", "r²SCAN relaxation of the glass in our DFT code, with no result, 2 runs: 426 to 489 s each on 16 vCPUs (AMD EPYC, Intel Xeon).", "melt and quench of the film with PET-MAD, 16 runs (160 atoms): 2,621 to 3,256 s each on 4 vCPUs (AMD EPYC).", "relaxation of the sheet on the film with PET-MAD and D3, 16 runs (196 atoms): 374 to 828 s each on 4 vCPUs (AMD EPYC, Intel Xeon).", "r²SCAN+rVV10 relaxation of the stack in our DFT code, 16 runs (196 atoms): 67 to 146 s each on 16 vCPUs (AMD EPYC)."]}